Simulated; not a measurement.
{"formula": "YPdIn5", "space_group": "P4/mmm", "property": "electric field gradients and quadrupole couplings", "method": {"name": "r²SCAN", "program": "our DFT code", "known_error": "In our tests on 74 crystals, 83 quadrupole couplings of various elements lay typically 10% from the measured ones, and within 25% four times in five, though small ones can be far off."}, "notes": ["The gradients are for atoms at rest. Vzz is the tensor's principal value of largest size. A coupling is the size of eQVzz/h, for the isotope's tabulated quadrupole moment Q (Stone, IAEA, INDC(NDS)-0833, 2021). A site's number counts its element's sites in the structure's order.", "Spin–orbit coupling is left out, which can move the gradients at and beside In. In our tests it moved some heavy elements' by next to nothing, and Bi's in Bi₂Se₃ by over half.", "The gradient at Pd is what is left of large parts that cancel. In our repeats of gradients over 0.3 × 10²¹ V/m² that passed our other checks, our DFT code's and VASP's sizes differed by over a quarter at 3 of 36 sites of Pd and 12 of 55 of Pt."], "caution": "Some of these results are doubtful; see the notes after them.", "values": {"sites": {"Y": {"Vzz_1e21_V_per_m2": -0.98, "asymmetry": 0.0}, "Pd": {"Vzz_1e21_V_per_m2": -0.53, "asymmetry": 0.0, "isotope": "105Pd", "quadrupole_coupling_size_MHz": 8.52, "highest_NQR_line_MHz": 2.56}, "In1": {"Vzz_1e21_V_per_m2": 7.97, "asymmetry": 0.0, "Vzz_axis": "along c", "isotope": "115In", "quadrupole_coupling_size_MHz": 149, "highest_NQR_line_MHz": 24.8}, "In2": {"Vzz_1e21_V_per_m2": 16.9, "asymmetry": 0.33, "Vzz_axis": "at right angles to c", "isotope": "115In", "quadrupole_coupling_size_MHz": 315, "highest_NQR_line_MHz": 52.1}}}, "structure": {"cell": {"a": 4.693, "c": 7.416}, "sites": [["Y", "1a", 0, 0, 0], ["Pd", "1b", 0, 0, 0.5], ["In", "1c", 0.5, 0.5, 0], ["In", "4i", 0, 0.5, 0.2968]], "relaxed_in": "r²SCAN", "starting_structure": "a calculated one from the Open Quantum Materials Database"}, "ground_state": {"method": "r²SCAN", "program": "our DFT code", "energy_above_hull_meV_per_atom": 9, "magnetic_order": "none"}, "notes_on_the_results": {"notes": ["By Löwdin's projections, In1's p orbital along the axis of Vzz holds 0.63 electrons, and the two across it 0.74 each on average; In2's p orbital along the axis of Vzz holds 0.52 electrons, and the two across it 0.74 each on average. These counts move charge from anions to cations, so they compare only between sites with like neighbours, and to about 0.03 electron. In our tests such counts followed large changes of a gradient, but not always those of about 10%.", "At Y and Pd, a coarser mesh of k-points may change the gradient by up to a quarter, or by 0.04 × 10²¹ V/m² where it is small."]}, "run_times": {"this_property": ["Our DFT code, r²SCAN single point with electric field gradients (7 atoms, 2,366 k-points): 13 s on 16 vCPUs (AMD EPYC).", "Our DFT code, r²SCAN single point with electric field gradients (7 atoms, 1,210 k-points): 19 s on 4 vCPUs (AMD EPYC).", "Our DFT code, r²SCAN single point (7 atoms, 576 k-points): 25 s on 4 vCPUs (AMD EPYC).", "Together these used 6.4 vCPU-minutes."]}}